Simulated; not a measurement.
{"formula": "Co21B6Sb2", "space_group": "Fm-3m", "property": "relaxed structure and formation energy", "method": {"name": "r²SCAN", "program": "dft", "known_error": "On magnetic metals in our tests, it missed measured formation enthalpies by 0.08 eV per atom and volumes by 2% on average. Its competing phases and elements may have used one too. Put on one zero, their energies agreed within 0.13 meV per atom in nine of ten, but about one magnetic run in fifty ended in another state."}, "notes": ["A learned potential took the relaxation's first steps, and DFT finished it. No distortion of lower symmetry was looked for, except any that an order of spins or orbitals brings, so the crystal may be unstable against one.", "The values with spin–orbit coupling rest on a further run, with no atom moved and the spins started along c. All the others leave it out.", "The hull is built from a list of measured and predicted phases of these elements, in the same method. Most of those were relaxed by a learned potential and then loosely by DFT, which in a few left the potential's cell as it was.", "In our tests the cohesive energies of 22 transition metals missed by 0.4 eV per atom on average, and a compound carries its elements' errors in proportion.", "The states at the Fermi level are averaged over about 0.1 eV.", "A label such as Co1 counts that element's sites, in the structure's order.", "Our list of phases has no other structure of this formula, so none was compared.", "r²SCAN puts the magnetic metals Cr, Fe and Co too low in energy beside many of their compounds, so one that has been made can seem unstable, most of all where that element is among its competing phases. In our tests, the formation energies of CoSb, Co₂P, Zr₂Co, HfCo₂, FeGe, FeSi and Cr₃Si lay about 0.1 to 0.2 eV per atom above measured ones, but those of Pt's alloys with Cr or Fe (CrPt₃, FePt, FePt₃ and Fe₃Pt) lay about as far below.", "r²SCAN can give a metal moments that are too large, or that the real one lacks, and can choose the wrong order."], "values": {"formation_energy_eV_per_atom": -0.082, "energy_above_hull_meV_per_atom": 49, "cohesive_energy_eV_per_atom": 4.96, "band_gap_eV": 0.0, "states_at_fermi_level_per_eV_per_atom": 0.88, "unenhanced_sommerfeld_coefficient_mJ_per_K2_per_mol_of_atoms": 2.07, "density_g_per_cm3": 8.87, "volume_Å3_per_atom": 9.98, "magnetic_order": "ferromagnetic", "kind_of_order_is_decided_in_this_method": true, "net_moment_μB_per_formula_unit": 24.94, "formation_energy_with_spin_orbit_eV_per_atom": -0.082, "band_gap_with_spin_orbit_eV": 0.0, "states_at_fermi_level_with_spin_orbit_per_eV_per_atom": 0.88, "dimensions_of_bonding": 3, "is_polar": false, "nearest_neighbours_Å": {"Co–B": 2.06, "Co–Co": 2.39, "Co–Sb": 2.43}, "neighbours": {"Co1": "12 Co at 2.52 Å [cuboctahedron]", "Co2": "3 B at 2.06 Å, 1 Sb at 2.43 Å and 9 Co (3 at 2.44 and 6 at 2.62 Å)", "Co3": "2 B at 2.11 Å (155° apart), 10 Co (1 at 2.39, 5 at 2.52 and 4 at 2.62 Å) and 2 Sb at 2.88 Å", "B": "8 Co (4 at 2.06 and 4 at 2.11 Å) [BCo₈ square antiprism]", "Sb": "16 Co (4 at 2.43 and 12 at 2.88 Å)"}, "lowest_mixture_of_other_formulas": [{"formula": "Co", "share_of_atoms": 0.494}, {"formula": "CoB", "space_group": "Pnma", "share_of_atoms": 0.414, "formation_energy_eV_per_atom": -0.287, "structure_is_from": "the Materials Project"}, {"formula": "CoSb3", "space_group": "Im-3", "share_of_atoms": 0.092, "formation_energy_eV_per_atom": -0.142, "structure_is_from": "the Materials Project"}], "energy_above_that_mixture_meV_per_atom": 49}, "measured": ["Measured at an unlisted temperature: a = 10.594 Å (Izvestiya Akademii Nauk SSSR, Neorganicheskie Materialy 1, 1017, 1965; COD 1511585). The relaxed volume is 2.6% smaller. In the measured cell, the relaxed fractional coordinates put every atom within 0.07 Å of its measured place.", "Measured: volume 10.25 Å³/atom (diffraction)."], "structure": {"cell": {"a": 10.501}, "sites": [["Co", "4a", 0, 0, 0], ["Co", "32f", 0.3837, 0.3837, 0.3837], ["Co", "48h", 0, 0.1695, 0.1695], ["B", "24e", 0.2771, 0, 0], ["Sb", "8c", 0.25, 0.25, 0.25]], "relaxed_in": "r²SCAN", "before_relaxation": {"source": "a measured one from the Crystallography Open Database", "space_group": "Fm-3m", "cell": {"a": 10.594}, "sites": [["Co", "4a", 0, 0, 0], ["Co", "32f", 0.385, 0.385, 0.385], ["Co", "48h", 0, 0.165, 0.165], ["B", "24e", 0.275, 0, 0], ["Sb", "8c", 0.25, 0.25, 0.25]]}}, "notes_on_the_results": {"notes": ["The formation energy is relative to ferromagnetic fcc Co (lower in r²SCAN than its usual form), α-rhombohedral B and rhombohedral Sb.", "The relaxed crystal is itself among the listed phases, one from the Materials Project, and the Materials Project or the COD lists a sample in its space group."]}, "run_times": {"relaxation_and_ground_state": ["r²SCAN single point, 3 runs (29 atoms): from 11 s (6×6×6 k-mesh, light settings) to 39 s (7×7×7 k-mesh, spin-polarised) on 4 vCPUs, summing to 68 s.", "r²SCAN single point, 2 runs (29 atoms, 6×6×6 k-mesh, spin-polarised, light settings): 12 to 21 s each on 16 vCPUs (AMD EPYC).", "r²SCAN single point (29 atoms, 7×7×7 k-mesh, spin-polarised): 3 s on one H100 GPU.", "r²SCAN relaxation (29 atoms, 5×5×5 k-mesh, spin-polarised, 6 steps): 55 s on 4 vCPUs (AMD EPYC 9R45).", "r²SCAN relaxation, 2 runs (29 atoms, 5×5×5 k-mesh, spin-polarised): 21 s (5 steps) and 21 s (6 steps) on 16 vCPUs.", "r²SCAN single point, with its SCF unconverged (29 atoms, 6×6×6 k-mesh, spin-polarised, light settings): 3.8 min on 4 vCPUs (AMD EPYC).", "r²SCAN single point, with its SCF unconverged (58 atoms, 108 k-points, spin-polarised, light settings): 6.2 min on 16 vCPUs (AMD EPYC).", "r²SCAN single point, 2 runs (29 atoms, 6×6×6 k-mesh, spin-polarised, light settings): 52 s to 2.6 min each on one H100 GPU.", "r²SCAN single point, 4 runs (spin-polarised, light settings): from 4.7 min to 8.3 min (both of those: 29 atoms, 6×6×6 k-mesh) on 32 vCPUs (AMD EPYC), summing to 24 min.", "r²SCAN single point, 2 runs (29 atoms, 6×6×6 k-mesh, spin-polarised, light settings): 51 s to 2.8 min each on 16 vCPUs (AMD EPYC).", "r²SCAN single point (29 atoms, 6×6×6 k-mesh, spin-polarised, light settings): 3.1 min on 4 vCPUs (Intel Xeon 6975P-C).", "r²SCAN single point with band energies (29 atoms, 7×7×7 k-mesh, bands at 47 k-points, spin-polarised): 4 s on one H100 GPU.", "r²SCAN single point with density of states (29 atoms, 4×4×4 k-mesh, 8×8×8 k-mesh for the density of states, spin-polarised): 89 s on 4 vCPUs (Intel Xeon Platinum 8488C).", "r²SCAN+SOC single point with density of states (29 atoms, 4×4×4 k-mesh, 8×8×8 k-mesh for the density of states): 48 min on 4 vCPUs (AMD EPYC).", "Together these used 20 vCPU-hours and 3.6 min of an H100."]}}